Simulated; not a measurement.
{"formula": "GeSe", "space_group": "Pnma", "property": "a dopant's or impurity's charge states, levels and formation energy", "of": {"defect": "In on Ge's site"}, "series": ["Guests on Ge's site in GeSe (Pnma)", "In on Ge's site in different crystals"], "results": {"r²SCAN+rVV10": {"method": {"name": "r²SCAN+rVV10 supercell at one k-point, searched from several starting structures in PBEsol, corrected for its size, and set against HSE06's band edges, with the energies of the states that are stable or nearly so from a larger supercell of 96 atoms at four k-points", "program": "VASP 6.6.1 for the supercells and the alignment of the band edges, and our DFT code for the host's permittivities, gap in HSE06 and competing phases, with our own scripts for the search, the relaxations and the size correction", "known_error": "As it's run here, 23 levels of single acceptors were 0.20 eV from measured ones on average, or 48% of their mean depth, and mostly too deep. It gave no value for 1 more, which may be the harder ones. The tests of the method as it's run here weren't blind: the calculation, and our rules for which values count, were refined after results on those cases had been seen, though nothing was fitted to them. With earlier builds and no larger supercell, a blind test missed our pass mark on 15 acceptors, whose depths were 0.20 eV from measured ones on average (75% of the mean depth), and mostly too large. Formation energies were checked only for 8 interstitial 3d metals in Si, and were 0.43 eV (16%) from measured ones on average, and mostly too low.", "formation_energies": "They are VASP's, all raised by 0.01 eV, which is our DFT code's difference from it on single points at a charge of −1, each with its own elements. That is because VASP's PAW files here are lighter."}, "values": {"host_band_gap_in_HSE06_eV": 1.36, "stable_charges": [0, -1], "further_charges_may_be_stable": true, "transition_levels": [{"charges": "0/-1", "above_valence_band_eV": 0.33, "below_conduction_band_eV": 1.03}], "formation_energy_with_fermi_level_at_valence_band_top_eV": {"0": 1.2, "-1": 1.53}, "formation_energy_with_fermi_level_in_mid_gap_eV": 0.85, "growth_for_these_energies": {"favours_the_defect": "most", "chemical_potentials_from_elements_at_0_K_eV": {"In": -1.24, "Ge": 0.0}, "in_equilibrium_with": ["the phases into which the crystal would decompose, in its place", "elemental Ge", "solid GeSe₂ from the Materials Project", "solid InGeSe₃ from OQMD"]}, "unpaired_electrons": {"0": 1, "-1": 0}}, "bader_charges": {"method": "Bader's partition of r²SCAN+rVV10's density in our DFT code, on VASP's structures and spins, in units of e. They are usually much smaller than formal charges.", "by_the_cell's_charge": {"0": {"guest": 0.86, "atom_that_it_replaces": 0.69, "nearest_neighbours": [{"element": "Ge", "count": 2, "mean_charge": 0.64, "in_the_perfect_crystal": 0.69}, {"element": "Se", "count": 4, "mean_charge": -0.72, "in_the_perfect_crystal": -0.69}]}, "−1": {"guest": 0.67, "atom_that_it_replaces": 0.69, "nearest_neighbours": [{"element": "Ge", "count": 2, "mean_charge": 0.63, "in_the_perfect_crystal": 0.69}, {"element": "Se", "count": 4, "mean_charge": -0.75, "in_the_perfect_crystal": -0.69}]}}}, "second_code": {"method": "Our DFT code repeated the stable states in r²SCAN+rVV10 as single points on VASP's structures and spins, with its own PAW files and its own energies of the elements. It then searched each for a lower electronic state, with the spin free and the atoms held. The structures, the band edges, any change in a larger supercell and any hydrogen-like estimate are taken from the first calculation, so those aren't checked.", "levels_above_valence_band": {"(0/−1)": {"VASP_eV": 0.33, "dft_eV": 0.34, "difference_as_percent_of_the_gap": 1.0}}, "formation_energy_from_the_elements_in_mid_gap": {"VASP_eV": -0.39, "dft_eV": -0.39, "difference_as_percent": 2.0}, "search_by_charge": {"0": "It found no state more than 0.05 eV lower.", "−1": "It found no state more than 0.05 eV lower."}}}, "HSE06": {"method": {"name": "HSE06 supercell at one k-point, with the atoms relaxed from where r²SCAN+rVV10 left them after a search in PBEsol, and corrected for its size, with r²SCAN+rVV10's changes of energy in a larger supercell of 96 atoms at four k-points", "program": "Our DFT code, after the semilocal runs in VASP 6.6.1, with our own scripts for the search, the relaxations and the size correction", "known_error": "As it's run here, 22 levels of single acceptors were 0.12 eV from measured ones on average, or 29% of their mean depth. It gave no value for 2 more, which may be the harder ones. The tests of the method as it's run here weren't blind: the calculation, and our rules for which values count, were refined after results on those cases had been seen, though nothing was fitted to them."}, "values": {"host_band_gap_eV": 1.37, "stable_charges": [1, 0, -1], "transition_levels": [{"charges": "+1/0", "above_valence_band_eV": 0.33, "below_conduction_band_eV": 1.04, "doubt": "One of its states may have a widely spread carrier, so it is less sure"}, {"charges": "0/-1", "above_valence_band_eV": 0.52, "below_conduction_band_eV": 0.85, "doubt": "Its hole may be widely spread, which in so small a cell makes it too deep"}]}}, "DD-RSH-CAM": {"method": {"name": "DD-RSH-CAM supercell at one k-point, with the atoms relaxed from where r²SCAN+rVV10 left them after a search in PBEsol, and corrected for its size, with r²SCAN+rVV10's changes of energy in a larger supercell of 96 atoms at four k-points", "program": "Our DFT code, after the semilocal runs in VASP 6.6.1, with our own scripts for the search, the relaxations and the size correction", "known_error": "As it's run here, 20 levels of single acceptors were 0.53 eV from measured ones on average, or 122% of their mean depth, and mostly too deep. We count that as a miss. It gave no value for 4 more, which may be the harder ones. The tests of the method as it's run here weren't blind: the calculation, and our rules for which values count, were refined after results on those cases had been seen, though nothing was fitted to them."}, "values": {"host_band_gap_eV": 1.31, "stable_charges": [1, 0, -1], "transition_levels": [{"charges": "+1/0", "above_valence_band_eV": 0.34, "below_conduction_band_eV": 0.97, "doubt": "One of its states may have a widely spread carrier, so it is less sure"}, {"charges": "0/-1", "below_conduction_band_eV": 0.79, "doubt": "Its hole may be widely spread, which in so small a cell makes it too deep"}]}}}, "formation_energy_from_the_elements_in_mid_gap": {"about": "The guest comes from its element at 0 K, and any atom that it replaces returns to its own, so no compound limits their chemical potentials. The Fermi level is in the middle of HSE06's gap, and each method has its own lowest charge there. The elements have r²SCAN's structures and magnetic orders in each method, but for weak moments and moves worth under 0.05 eV, and any change that r²SCAN found in a larger supercell is added in each. Unless it's noted otherwise, the r²SCAN and rev-vdW-DF2 values are VASP's, shifted by our DFT code's difference from it on single points in r²SCAN. The HSE06 value comes from the same code and supercells as its levels, with no dispersion forces. The rev-vdW-DF2 value comes from single points in VASP on r²SCAN's structures and spins, at each charge within 0.5 eV of the lowest in r²SCAN. HSE06's and rev-vdW-DF2's formation energies haven't been checked against measurements.", "r²SCAN+rVV10": {"program": "VASP, shifted towards our DFT code", "charge": -1, "energy_eV": -0.39}, "HSE06": {"program": "our DFT code", "charge": -1, "energy_eV": -0.21, "by_charge_with_fermi_level_at_valence_band_top_eV": {"+1": -0.37, "0": -0.04}}, "rev-vdW-DF2": {"program": "VASP, shifted towards our DFT code", "charge": -1, "energy_eV": -0.11}}, "explaining_quantities": {"about": "These are for the first supercell, and the charges that came out stable, except those whose energy is only an estimate. Each functional relaxes from the last one's structure, and stops once it's predicted to gain under 8 meV more (16 in r²SCAN, after its first step), so distances may be a few hundredths of an Å off its own minimum, or still the last one's. One k-point can split bonds that should be equal, by as much as 6% for a soft centre in a narrow gap, and so a splitting of that size doesn't show a real distortion. A guest's move off its site may be false too. Orbitals are Kohn–Sham ones at the supercell's one k-point, which misses the band edges, and count from that functional's own valence-band top with no correction for the cell's charge, so they aren't transition levels. The nearest atoms needn't all be bonded.", "host_band_edges_on_r²SCAN+rVV10's_structure_with_the_mean_potentials_aligned": {"r²SCAN+rVV10": {"valence_band_top_eV": 0.0, "conduction_band_bottom_eV": 1.02}, "HSE06": {"valence_band_top_eV": -0.15, "conduction_band_bottom_eV": 1.21}}, "host_static_permittivity_in_r²SCAN_principal_values": [16.9, 17.6, 22.3], "r²SCAN+rVV10": {"moments_and_shares": "within VASP's atomic spheres", "nearest_atoms_of_the_replaced_atom_Å": {"Se": [2.54, 2.55, 2.56]}, "by_charge": {"0": {"nearest_atoms_Å": {"Se": [2.74, 2.76, 3.31], "Ge": [3.16, 3.17]}, "guest_off_its_site_Å": 0.32, "largest_move_of_a_host_atom_Å": 0.14, "the_cell's_moment_μB": 1, "moment_on_the_guest_μB": 0.2, "highest_filled_orbital": {"eV": 0.12, "percent_on_the_guest": 22}, "lowest_empty_orbital": {"eV": 0.46, "percent_on_the_guest": 27}}, "-1": {"nearest_atoms_Å": {"Se": [2.86, 2.87, 3.34, 3.46, 3.47], "Ge": [3.08, 3.09]}, "guest_off_its_site_Å": 0.4, "largest_move_of_a_host_atom_Å": 0.17, "the_cell's_moment_μB": 0, "highest_filled_orbital": {"eV": 0.2, "percent_on_the_guest": 24}, "lowest_empty_orbital": {"eV": 1.42, "percent_on_the_guest": 1}}}}, "HSE06": {"moments_and_shares": "Hirshfeld's and Voronoi's, in our DFT code", "nearest_atoms_of_the_replaced_atom_Å": {"Se": [2.53, 2.55, 2.56]}, "by_charge": {"+1": {"nearest_atoms_Å": {"Se": [2.74, 3.1], "Ge": [3.11, 3.12]}, "guest_off_its_site_Å": 0.5, "largest_move_of_a_host_atom_Å": 0.33, "the_cell's_moment_μB": 0, "highest_filled_orbital": {"eV": -0.17, "percent_on_the_guest": 1}, "lowest_empty_orbital": {"eV": 0.8, "percent_on_the_guest": 22}}, "0": {"nearest_atoms_Å": {"Se": [2.74, 2.76, 3.32], "Ge": [3.19, 3.2]}, "guest_off_its_site_Å": 0.3, "largest_move_of_a_host_atom_Å": 0.15, "the_cell's_moment_μB": 1, "moment_on_the_guest_μB": 0.28, "highest_filled_orbital": {"eV": 0.17, "percent_on_the_guest": 21}, "lowest_empty_orbital": {"eV": 0.8, "percent_on_the_guest": 25}}, "-1": {"nearest_atoms_Å": {"Se": [2.86, 2.87, 3.35, 3.46, 3.47], "Ge": [3.11, 3.13]}, "guest_off_its_site_Å": 0.39, "largest_move_of_a_host_atom_Å": 0.17, "the_cell's_moment_μB": 0, "highest_filled_orbital": {"eV": 0.23, "percent_on_the_guest": 22}, "lowest_empty_orbital": {"eV": 1.77, "percent_on_the_guest": 1}}}}, "DD-RSH-CAM": {"moments_and_shares": "Hirshfeld's and Voronoi's, in our DFT code", "nearest_atoms_of_the_replaced_atom_Å": {"Se": [2.54, 2.56, 2.56]}, "by_charge": {"+1": {"nearest_atoms_Å": {"Se": [2.76, 3.1], "Ge": [3.1, 3.11]}, "guest_off_its_site_Å": 0.5, "largest_move_of_a_host_atom_Å": 0.32, "the_cell's_moment_μB": 0, "highest_filled_orbital": {"eV": -0.15, "percent_on_the_guest": 1}, "lowest_empty_orbital": {"eV": 0.81, "percent_on_the_guest": 21}}, "0": {"nearest_atoms_Å": {"Se": [2.75, 2.77, 3.31], "Ge": [3.17, 3.17]}, "guest_off_its_site_Å": 0.31, "largest_move_of_a_host_atom_Å": 0.15, "the_cell's_moment_μB": 1, "moment_on_the_guest_μB": 0.26, "highest_filled_orbital": {"eV": 0.19, "percent_on_the_guest": 20}, "lowest_empty_orbital": {"eV": 0.79, "percent_on_the_guest": 24}}, "-1": {"nearest_atoms_Å": {"Se": [2.87, 2.87, 3.35, 3.46, 3.47], "Ge": [3.1, 3.12]}, "guest_off_its_site_Å": 0.38, "largest_move_of_a_host_atom_Å": 0.17, "the_cell's_moment_μB": 0, "highest_filled_orbital": {"eV": 0.23, "percent_on_the_guest": 21}, "lowest_empty_orbital": {"eV": 1.71, "percent_on_the_guest": 1}}}}}, "structure": {"host": {"relaxed_in": "r²SCAN+rVV10", "relaxed_by": "our DFT code", "cell": {"a": 10.967, "b": 3.797, "c": 4.549}, "sites": [["Ge", "4c", 0.1245, 0.25, 0.1161], ["Se", "4c", 0.3517, 0.25, 0.9891]], "starting_structure": "a measured one from the Crystallography Open Database"}, "defect_in_r²SCAN+rVV10": {"supercell_vectors_Å": [[0.0, -3.797, -9.098], [0.0, -11.391, 0.0], [-10.967, 0.0, -4.549]], "the_16_nearest_atoms_from_the_guest_by_charge_Å": {"0": [["Se", 0.61, -1.99, 1.76], ["Se", 0.62, 2.0, 1.77], ["Se", 2.69, 0.03, -0.64], ["Ge", -2.31, -1.87, -1.09], ["Ge", -2.35, 1.83, -1.08], ["Se", -2.69, -0.04, 1.93], ["Se", 0.66, 1.91, -2.89], ["Se", 0.67, -1.89, -2.92], ["Ge", 0.3, -3.82, 0.07], ["Ge", 0.32, 3.82, 0.07], ["Se", -2.75, -0.02, -2.77], ["Ge", 3.11, -1.87, 2.27], ["Ge", 3.14, -1.84, -2.26], ["Ge", 3.11, 1.93, 2.28], ["Ge", 3.13, 1.93, -2.27], ["Ge", 0.33, 0.0, 4.52]], "-1": [["Se", 0.73, -1.97, 1.9], ["Se", 2.81, 0.02, -0.48], ["Se", 0.73, 1.99, 1.93], ["Ge", -2.27, 1.86, -0.93], ["Ge", -2.25, -1.91, -0.94], ["Se", -2.64, -0.05, 2.04], ["Se", 0.75, 1.91, -2.78], ["Se", 0.72, -1.91, -2.8], ["Se", -2.67, -0.03, -2.6], ["Ge", 0.4, 3.79, 0.23], ["Ge", 0.39, -3.8, 0.23], ["Ge", 3.2, -1.83, -2.12], ["Ge", 3.21, 1.91, -2.12], ["Ge", 3.19, -1.88, 2.39], ["Ge", 3.19, 1.94, 2.42], ["Ge", 0.46, 0.0, -4.49]]}}}, "notes": {"on all the methods": ["Charges from +1 to −1 were calculated, in a supercell of 48 atoms whose images lie 9.9 Å apart. There, at one mean-value k-point, away from Γ, VASP relaxed 24 defect structures with PBEsol, and then, with r²SCAN+rVV10, the best at each charge that the defect held. A relaxation stops, often at its first step in the second functional, once it is predicted to gain under 4 meV more in the first or 8 meV in the second (16 after its first step), and that gain is counted. One that runs out of steps may have up to 50 meV left. The size correction (after Kumagai and Oba) uses a static permittivity of 17 to 22 by axis. Of the structures in PBEsol, 12 began from random distortions, at charges of +1, 0 and −1. Where PBEsol left other forms near the best there, the lowest few were relaxed in r²SCAN+rVV10 too. That stage found no clearly lower state that is counted. Since the first supercell's size can decide between close structures, one more of them, at a charge of +1, was relaxed in r²SCAN+rVV10 in a larger one too. No clearly lower state came of that.", "Only the nearest neighbours are listed, so longer bonds may be left out.", "Every value leaves out spin–orbit coupling, which in r²SCAN+rVV10 narrows the host's gap by 0.02 eV (2%).", "The host was relaxed with its symmetry kept. On a coarser k-mesh that both codes took, VASP's gap with the supercell's PAW files differs from our DFT code's in HSE06 by −0.004 eV (−0.3%), and in DD-RSH-CAM by +0.037 eV (+2.8%).", "DD-RSH-CAM's share of exact exchange comes from the electronic permittivity in r²SCAN, and wasn't made self-consistent. Fitted to the screening in the random-phase approximation on r²SCAN's bands, its inverse range is 1.23 Å⁻¹.", "The search can still miss a lower structure. In 91 settled defects of a random sample, twelve further random starting structures at each charge that they held lowered the least energy at some Fermi level by over 0.1 eV in 11, in r²SCAN's first supercell. The median of those falls was 0.4 eV (17% of the gap), and the largest 1.9 eV. Counting unstable charges too, 27 of 424 states fell by over 0.1 eV. This record's values include no such further random structures.", "To scale any error here, 0.1 eV is 7.4% of this crystal's gap in HSE06. The tests and other runs of ours that the methods' notes cite mostly used earlier builds of the programs."], "on r²SCAN+rVV10": ["Aligned by the mean electrostatic potential, HSE06's valence-band top lies 0.15 eV below r²SCAN+rVV10's, and its conduction-band bottom 0.19 eV above r²SCAN+rVV10's, whose gap is 1.02 eV with the supercell's settings. Unless it is said below, a deep level stays put while those edges move, so its depth changes by that edge's shift.", "With r²SCAN+rVV10, VASP also relaxed the states that are stable or nearly so in a larger supercell, of 96 atoms whose images lie 14.2 Å apart, and corrected them likewise. That changed their energies by +0.13 eV at +1, +0.05 eV at 0 and −0.02 eV at −1. In that cell they and the perfect crystal were last relaxed with four k-points in place of one, which by itself changed their energies by up to 0.01 eV, except that a state with a trapped or a widely spread carrier kept one, and takes that change from a state without it. The results include those changes, while the structures and the relaxation that follows a capture are the first cell's. Any other charge takes the change of the nearest one that was repeated. Counting from the valence-band top, the first cell alone gave (+1/0) at 0.19 eV; (0/−1) at 0.39 eV.", "At a charge of 0 the hole has a wide orbital made of the band's own states, so that hole's energy is counted from the valence-band top, and moves with it from r²SCAN to HSE06.", "These energies put the crystal 12 meV per atom above its competing phases of other formulas, which is within the functional's error, so it is taken as level with them, which narrows the chemical potentials' range or fixes them.", "The following capture's numbers are only for information, and aren't settled, since a carrier has a wide orbital, which so small a cell confines. At a charge of 0 the defect can capture an electron from the conduction-band bottom, which frees 1.03 eV. The atoms then move, by 2.9 amu^½ Å in mass-weighted distance, and give 0.19 eV to phonons, so the emission peaks at 0.83 eV. Of that relaxation, 0.04 eV is the correction for the cell's size, mostly for the ions' polarisation beyond it. The motion and its forces are only those within the cell. By the forces that set off that motion, the phonons' mean energy is 20 meV, and so the Huang–Rhys factor is 9.4. That makes the band 0.15 eV wide at half its height in the cold, and 0.24 eV at 300 K. The two states' parabolas cross 0.90 eV up, which is the classical barrier to capture without light. Any error in HSE06's gap passes into these energies.", "These further numbers aren't settled. A state at a charge of +1 isn't counted, since a carrier is too loosely held for this method to be trusted on its energy. If it is counted, then by r²SCAN+rVV10's own states, at +1, 0 and −1, (+1/0) lies 0.11 eV above the valence-band top. A carrier in a wide orbital is counted from its band edge there, and moves with it from r²SCAN to HSE06. The energy of so spread a hole depends on the cell. At its one k-point, the perfect crystal's highest filled level lies 0.17 eV below the valence-band top.", "The chemical potentials rest on energies at 0 K in r²SCAN+rVV10, by our DFT code, of the elements, the host and any competing phases, each relaxed within its symmetry and searched for lower magnetic states in small cells. Those phases were picked from lists of known and predicted crystals by earlier calculations and learned potentials' estimates, so one may have been missed. Unmeasured cells that seem to be only the host with a little of the guest weren't counted.", "The potentials depend on a compound of which our lists have no measured structure. If it isn't really so stable, the defect would usually cost less."], "on HSE06": ["Our DFT code then relaxed the perfect cell and three of the defect's structures in HSE06, on the same lattice but without dispersion forces. The perfect cell's atoms moved by up to 0.01 Å, which gained 0.01 eV, and the defect's structures were given the same moves beforehand. The valence-band top and the gap of 1.37 eV are HSE06's by our DFT code for the crystal's own cell, whose atoms were relaxed likewise, but on a k-mesh and with its symmetry kept. That widened the gap by 0.01 eV.", "A carrier that is widely spread in r²SCAN isn't shown to be localised in the hybrid. In so small a cell such a hole's exchange with itself and the size correction tend to make its level too deep, and it may really be shallow.", "The study in r²SCAN doesn't give +1 as a stable charge. In the hybrid, our test of the orbitals doesn't show the last carriers there to be the band's own. They may still lie largely on the host's atoms, so that charge is less sure.", "At each structure's end our DFT code searched for a lower electronic state, with the net spin free. The atoms were held in that search, so it can miss a state that is lower only once they have moved. For the states that count it found none more than 0.03 eV lower.", "With r²SCAN+rVV10, VASP also relaxed the states that are stable or nearly so in a larger supercell, of 96 atoms whose images lie 14.2 Å apart, and corrected them likewise. That changed their energies by +0.13 eV at +1, +0.05 eV at 0 and −0.02 eV at −1. In that cell they and the perfect crystal were last relaxed with four k-points in place of one, which by itself changed their energies by up to 0.01 eV, except that a state with a trapped or a widely spread carrier kept one, and takes that change from a state without it. HSE06 wasn't run in that cell, and its energies at those charges are given the same changes. Any other charge takes the change of the nearest one that was repeated.", "As the Fermi level rises through the gap, the defect's charge goes from +1 to 0, then −1. (+1/0) lies 0.33 eV above the valence-band top and 1.04 eV below the conduction-band bottom. (0/−1) lies 0.52 eV above the valence-band top and 0.85 eV below the conduction-band bottom.", "Counting from the valence-band top, the study from r²SCAN+rVV10's energies, in HSE06's gap of 1.36 eV on r²SCAN's structure, has (0/−1) at 0.33 eV.", "The defect's own relaxation in HSE06 gained 0.03 eV at +1, 0.02 eV at 0 and 0.02 eV at −1.", "The following capture's numbers are only for information, and aren't settled, since a carrier has a wide orbital, which so small a cell confines. At a charge of 0 the defect can capture an electron from the conduction-band bottom, which frees 0.85 eV. The atoms then move, by 3.1 amu^½ Å in mass-weighted distance, and give 0.20 eV to phonons, so the emission peaks at 0.64 eV. Of that relaxation, 0.04 eV is the correction for the cell's size, mostly for the ions' polarisation beyond it. The motion and its forces are only those within the cell. By the forces that set off that motion, the phonons' mean energy is 20 meV, and so the Huang–Rhys factor is 10. That makes the band 0.15 eV wide at half its height in the cold, and 0.25 eV at 300 K. The two states' parabolas cross 0.51 eV up, which is the classical barrier to capture without light. Any error in HSE06's gap passes into these energies.", "The charge 0 is stable by only 0.10 eV, which is within this method's error, so it may not be stable at all."], "on DD-RSH-CAM": ["Our DFT code then relaxed the perfect cell and three of the defect's structures in DD-RSH-CAM, on the same lattice but without dispersion forces. The perfect cell's atoms moved by up to 0.01 Å, which gained 0.00 eV, and the defect's structures were given the same moves beforehand. The valence-band top and the gap of 1.31 eV are DD-RSH-CAM's by our DFT code for the crystal's own cell, whose atoms were relaxed likewise, but on a k-mesh and with its symmetry kept. That hardly changed the gap. DD-RSH-CAM's share of exact exchange falls from 100% at short range to 8% at long range, which is the inverse of the crystal's electronic permittivity, and is half way between at 0.4 Å.", "A carrier that is widely spread in r²SCAN isn't shown to be localised in the hybrid. In so small a cell such a hole's exchange with itself and the size correction tend to make its level too deep, and it may really be shallow.", "The study in r²SCAN doesn't give +1 as a stable charge. In the hybrid, our test of the orbitals doesn't show the last carriers there to be the band's own. They may still lie largely on the host's atoms, so that charge is less sure.", "At each structure's end our DFT code searched for a lower electronic state, with the net spin free. The atoms were held in that search, so it can miss a state that is lower only once they have moved. For the states that count it found none more than 0.03 eV lower.", "With r²SCAN+rVV10, VASP also relaxed the states that are stable or nearly so in a larger supercell, of 96 atoms whose images lie 14.2 Å apart, and corrected them likewise. That changed their energies by +0.13 eV at +1, +0.05 eV at 0 and −0.02 eV at −1. In that cell they and the perfect crystal were last relaxed with four k-points in place of one, which by itself changed their energies by up to 0.01 eV, except that a state with a trapped or a widely spread carrier kept one, and takes that change from a state without it. DD-RSH-CAM wasn't run in that cell, and its energies at those charges are given the same changes. Any other charge takes the change of the nearest one that was repeated.", "As the Fermi level rises through the gap, the defect's charge goes from +1 to 0, then −1. (+1/0) lies 0.34 eV above the valence-band top and 0.97 eV below the conduction-band bottom. (0/−1) lies 0.51 eV above the valence-band top and 0.79 eV below the conduction-band bottom.", "Counting from the valence-band top, the study from r²SCAN+rVV10's energies, in HSE06's gap of 1.4 eV, has (0/−1) at 0.33 eV. That puts (0/−1) 1.03 eV below HSE06's conduction-band bottom.", "The defect's own relaxation in DD-RSH-CAM gained 0.03 eV at +1, 0.02 eV at 0 and 0.02 eV at −1.", "The following capture's numbers are only for information, and aren't settled, since a carrier has a wide orbital, which so small a cell confines. At a charge of 0 the defect can capture an electron from the conduction-band bottom, which frees 0.79 eV. The atoms then move, by 3.0 amu^½ Å in mass-weighted distance, and give 0.19 eV to phonons, so the emission peaks at 0.60 eV. Of that relaxation, 0.04 eV is the correction for the cell's size, mostly for the ions' polarisation beyond it. The motion and its forces are only those within the cell. By the forces that set off that motion, the phonons' mean energy is 20 meV, and so the Huang–Rhys factor is 9.8. That makes the band 0.15 eV wide at half its height in the cold, and 0.24 eV at 300 K. The two states' parabolas cross 0.47 eV up, which is the classical barrier to capture without light. Any error in DD-RSH-CAM's gap passes into these energies.", "The charge 0 is stable by only 0.08 eV, which is within this method's error, so it may not be stable at all."]}, "run_times": ["HSE06 single point, with a search for lower states, in our DFT code, 2 runs (48 atoms): 61 to 141 s each on 8 vCPUs (AMD EPYC).", "HSE06 relaxation, with a search for lower states, in our DFT code, 4 runs (48 atoms): 84 to 291 s each on 8 vCPUs (AMD EPYC, Intel Xeon).", "HSE06 band edges of the host in our DFT code (8 atoms): 8 s on 16 vCPUs (AMD EPYC).", "HSE06 relaxation of the host's own cell in our DFT code (8 atoms): 38 s on 8 vCPUs (Intel Xeon).", "HSE06 band edges of the host in our DFT code (8 atoms): 20 s on 8 vCPUs (AMD EPYC).", "DD-RSH-CAM single point, with a search for lower states, in our DFT code, 2 runs (48 atoms): 75 to 209 s each on 8 vCPUs (AMD EPYC).", "DD-RSH-CAM relaxation, with a search for lower states, in our DFT code, 4 runs (48 atoms): 121 to 616 s each on 8 vCPUs (AMD EPYC, Intel Xeon).", "DD-RSH-CAM band edges of the host in our DFT code (8 atoms): 10 s on 16 vCPUs (AMD EPYC).", "DD-RSH-CAM relaxation of the host's own cell in our DFT code (8 atoms): 96 s on 8 vCPUs (Intel Xeon).", "DD-RSH-CAM band edges of the host in our DFT code (8 atoms): 53 s on 8 vCPUs (Intel Xeon).", "HSE06 single point of a reference in our DFT code, 2 runs (1 to 2 atoms): 15 to 16 s each on 8 vCPUs (AMD EPYC).", "r²SCAN+rVV10 single point, with a search for lower states, in our DFT code, 3 runs (48 atoms): 36 to 96 s each on 8 vCPUs (AMD EPYC, Intel Xeon).", "r²SCAN+rVV10 single point of a reference in our DFT code, 2 runs (1 to 2 atoms): 3 s each on 8 vCPUs (AMD EPYC)."]}